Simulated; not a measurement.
{"formula": "PbCrOsO6", "space_group": "P312", "property": "band gap", "method": {"name": "HSE06, without phonons or spin–orbit coupling", "program": "dft", "known_error": "In our tests on 44 magnetic insulators of 3d metals, HSE06 missed the measured gap, mostly an edge of absorption, by 0.7 eV on average, and was usually too wide."}, "notes": ["Whether the gap is direct is judged in the zone of the magnetic cell, which is twice as large as the crystal's primitive cell and folds its bands.", "Spin–orbit coupling, which is left out, may narrow or close this gap.", "In our tests on 186 insulators with lead, it took 0.3 eV off the gap in the median, and up to 1.4.", "HSE06 with spin–orbit coupling isn't set up here for magnets.", "The remaining notes are on the crystal's structure and ground state.", "The ground state's two gaps alone don't show whether spin–orbit coupling has inverted the bands.", "The magnetic orders were compared without spin–orbit coupling, which is strong on Os, and can change which is lowest.", "r²SCAN can choose the wrong magnetic order, or give one to a crystal that really has none."], "caution": "Some of these results are doubtful; see the notes after them.", "values": {"band_gap_eV": 0.72, "gap_type": "indirect, but nearly direct", "least_direct_gap_eV": 0.74, "band_gap_with_spin_orbit_eV": null}, "structure": {"cell": {"a": 5.142, "c": 5.17}, "sites": [["Pb", "1a", 0, 0, 0], ["Cr", "1d", "1/3", "2/3", 0.5], ["Os", "1f", "2/3", "1/3", 0.5], ["O", "6l", 0.3895, 0.0042, 0.7055]], "relaxed_in": "r²SCAN", "starting_structure": "a calculated one from the Alexandria database"}, "ground_state": {"method": "r²SCAN", "program": "dft", "energy_above_hull_meV_per_atom": 53, "band_gap_eV": 0.16, "band_gap_with_spin_orbit_eV": 0.08, "magnetic_order": "antiferromagnetic"}, "notes_on_the_results": {"notes": ["HSE06's state is the lower of two that were found with the d or f orbitals filled differently, by 8 meV per atom.", "HSE06 can hold up moments and open a false gap in a compound of a 4d or 5d metal that is really a metal, as many ruthenates and molybdates are."]}, "run_times": {"this_property": ["HSE06 single point with band energies, 3 runs (18 atoms, 32 k-points, spin-polarised): from 55 s (bands at 6 k-points) to 3.0 min (bands at 10 k-points) on 16 vCPUs, summing to 4.8 min.", "PBEsol+U single point, 8 runs (18 atoms, 12 k-points, spin-polarised): 8 to 14 s each on 4 vCPUs (Intel Xeon), summing to 93 s.", "PBEsol+U search for the lowest filling of the orbitals (18 atoms, 12 k-points, spin-polarised, light settings): 19 s on 4 vCPUs (Intel Xeon).", "Together these used 84 vCPU-minutes."]}}